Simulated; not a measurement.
{"formula": "Nb2FeB2", "space_group": "Immm", "property": "optical response and colour of a metal", "method": {"name": "r²SCAN", "program": "dft", "known_error": "In our tests on 21 metals, its reflectance near 633 nm missed the measured one by 4 percentage points in the median, but by 19 to 28 in copper, TiN and AuAl₂, and in an earlier test by 38 in VN."}, "notes": ["The spectrum is that of independent particles, without local fields or spin–orbit coupling. The free electrons' damping isn't calculated, but taken as 0.1 eV. The transitions between bands are smeared by 0.1 eV, and their lifetimes, which would smooth peaks and dips, are left out.", "A reflectance is a flat surface's at normal incidence, and the colour is that of its mirror reflection in daylight. They and ε are means over polarisations. The film is free-standing and has that mean ε, and the sunlight is AM1.5G. The sphere is far smaller than the wavelength, and a value for a range is a mean over photon energy.", "These are the figures of the magnetic order that is given, and can change much with that order. The plasma energy and colour can be far off if the moments are false.", "The lowest plasmon is taken as the first energy at which ε₁ rises through zero with an ε₂ under 2, or under 5 if that zero is sharp. The strongest peak of energy loss can lie far higher. Over 8 eV ε₁ often grazes zero, so the plasmon can be many eV wide, and another zero could have counted. Its energy hasn't been tested against measurement.", "The remaining notes are on the crystal's structure and ground state.", "r²SCAN puts the magnetic metals Cr, Fe and Co too low in energy beside many of their compounds, so one that has been made can seem unstable, most of all where that element is among its competing phases.", "r²SCAN can give a metal moments that are too large, or that the real one lacks, and can choose the wrong order."], "caution": "The crystal's structure or ground state is in some doubt; see the notes after the results.", "structure": {"cell": {"a": 3.255, "b": 4.777, "c": 7.29}, "sites": [["Nb", "4i", 0, 0, 0.2899], ["Fe", "2b", 0, 0.5, 0.5], ["B", "4g", 0, 0.3097, 0]], "relaxed_in": "r²SCAN", "starting_structure": "a calculated one from the Alexandria database"}, "values": {"unscreened_plasma_energy_of_free_electrons_eV": 4.21, "least_unscreened_plasma_energy_over_polarisations_eV": 4.07, "polarisation_of_plasmon_and_onset": "none, as they are those of the mean ε", "lowest_plasmon_eV": 22.28, "interband_onset_eV": null, "reflectance_percent": {"450 nm": 47, "550 nm": 49, "633 nm": 52, "650 nm": 52}, "permittivity_at_633_nm": {"ε1": 3.6, "ε2": 21}, "interband_ε2": {"0.5 eV": 53, "0.75 eV": 43, "1 eV": 39, "1.25 eV": 33, "1.5 eV": 25, "2 eV": 20, "3 eV": 17, "5 eV": 12}, "colour_CIELAB": {"L*": 76, "a*": 2, "b*": 2, "C*": 3}, "sunlight_absorbed_by_an_opaque_piece_percent": 44, "daylight_through_a_10_nm_film_percent": 24, "width_of_hyperbolic_range_eV": 0.0, "absorption_of_a_small_sphere_in_water_um2_per_um3": {"400 to 700 nm": 12, "700 to 1350 nm": 5.0}, "mean_interband_ε2_from_800_to_2500_nm": 38}, "ground_state": {"method": "r²SCAN", "program": "dft", "energy_above_hull_meV_per_atom": 73, "magnetic_order": "ferromagnetic"}, "notes_on_the_results": {"notes": ["The free electrons' plasma energy is 4.21 eV (4.4 along a, 4.1 along b and 4.1 along c). The mean ε₁ first rises through zero at 0.98 eV, but with an ε₂ of 41 that is too damped to count as a plasmon. The lowest zero that is sharp, or has little loss, is the plasmon at 22.28 eV.", "The mean ε₂ of the transitions between bands is already over 1 at 0.3 eV, the lowest energy that is looked at, so no onset is given. A clear window, in which it stays under 1 just above the plasmon, is looked for only where the plasmon lies under 5 eV.", "At 633 nm, depending on the polarisation, it reflects 54% along a, 51% along b and 51% along c, a contrast of 3 points.", "The absorption of a small sphere of it in water has no strong, clear peak between 0.5 and 5 eV, but rises to 41 μm² per μm³ by 5 eV. The sphere's plasmon needs ε₁ near −3.5 and a small ε₂.", "From 4.40 eV to 5.56 eV, ε₁ is negative for one polarisation and positive for another, and that is the widest of several such stretches. But to count as hyperbolic it has to be larger in size than ε₂ in both, and no such range is 0.05 eV wide. Within that stretch it comes nearest at 4.88 eV, where ε is −1.8 + 13i along a, −1.3 + 14i along b and 1.4 + 11i along c.", "The remaining notes are on the crystal's structure and ground state.", "Another structure of this formula, one from the Materials Project in space group P4/mbm, lies 54 meV per atom below the crystal."]}, "run_times": {"this_property": ["r²SCAN single point with independent-particle optics (5 atoms, 1,536 k-points, 768-point k-mesh for the optics, 61 bands, k·p interpolation between the k-points, spin-polarised): 96 s on 4 vCPUs (AMD EPYC)."]}}